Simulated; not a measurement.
{"formula": "Zn3V2TeO10", "space_group": "P2_1/c", "property": "relaxed structure and formation energy", "method": {"name": "r²SCAN", "program": "dft", "known_error": "On oxides and halides in our tests, it missed measured formation enthalpies by 0.07 eV per atom and volumes by 1% on average. Its competing phases and elements may have used any of our builds. Put on one zero, their energies agreed within 0.13 meV per atom in nine of ten, but about one magnetic run in fifty ended in another state."}, "notes": ["A learned potential took the relaxation's first steps, and DFT finished it. No distortion of lower symmetry was looked for, except any that an order of spins or orbitals brings, so the crystal may be unstable against one.", "The values with spin–orbit coupling rest on a further run, with no atom moved. All the others leave it out.", "The hull is built from a list of measured and predicted phases of these elements, in the same method. Most of those were relaxed by a learned potential and then loosely by DFT, which in a few left the potential's cell as it was.", "In our tests the cohesive energies of 22 transition metals missed by 0.4 eV per atom on average, and a compound carries its elements' errors in proportion.", "A label such as Zn1 counts that element's sites, in the structure's order.", "The formation energy is relative to hcp Zn, bcc V, trigonal Te and O₂ molecules.", "Our list of phases has no other structure of this formula, so none was compared.", "In our tests on thirteen oxides of pentavalent V, the gap in r²SCAN was from 13% narrower than the measured one to 30% wider, and more often wider."], "values": {"formation_energy_eV_per_atom": -1.965, "energy_above_hull_meV_per_atom": 0, "cohesive_energy_eV_per_atom": 4.74, "band_gap_eV": 3.13, "gap_is_direct": true, "least_direct_gap_eV": 3.13, "density_g_per_cm3": 4.48, "volume_Å3_per_atom": 13.57, "magnetic_order": "none", "formation_energy_with_spin_orbit_eV_per_atom": -1.961, "band_gap_with_spin_orbit_eV": 3.12, "least_direct_gap_with_spin_orbit_eV": 3.12, "dimensions_of_bonding": 3, "is_polar": false, "nearest_neighbours_Å": {"V–O": 1.66, "Te–O": 1.88, "Zn–O": 1.89}, "neighbours": {"Zn1": "5 O at 1.95 to 2.27 Å [ZnO₅ trigonal bipyramid]", "Zn2": "5 O (4 at 1.89 to 1.98 and 1 at 2.50 Å)", "Zn3": "6 O (4 at 1.99 to 2.05 and 2 at 2.36 to 2.38 Å)", "V1 and V2": "4 O at 1.66 to 1.79 Å [VO₄ tetrahedron, angles 103 to 116°]", "Te": "4 O at 1.88 to 2.09 Å", "O1 and O8": "1 Te at 1.88 to 1.91 Å and 2 Zn at 1.95 to 2.02 Å", "O2": "1 V at 1.79 Å, 1 Te at 2.09 Å (V–O–Te 116°) and 2 Zn at 2.36 and 2.50 Å", "O3 and O6": "1 V at 1.74 Å and 2 Zn at 1.97 to 2.10 Å", "O4, O7 and O9": "1 V at 1.66 to 1.68 Å and 1 Zn at 1.89 to 1.99 Å (V–O–Zn 127 to 162°)", "O5": "1 V at 1.71 Å and 2 Zn at 1.98 and 2.27 Å", "O10": "1 V at 1.78 Å, 1 Te at 2.06 Å (V–O–Te 123°) and 1 Zn at 2.38 Å"}, "shortest_distances_of_other_pairs_Å": {"Zn–Zn": 3.1, "Zn–V": 3.27, "V–V": 3.86}, "lowest_mixture_of_other_formulas": [{"formula": "Zn2V2O7", "space_group": "C2/c", "share_of_atoms": 0.458, "formation_energy_eV_per_atom": -2.244, "structure_is_from": "the Materials Project"}, {"formula": "Zn2Te3O8", "space_group": "C2/c", "share_of_atoms": 0.271, "formation_energy_eV_per_atom": -1.279, "structure_is_from": "the Materials Project"}, {"formula": "Zn3V2O8", "space_group": "Cmce", "share_of_atoms": 0.271, "formation_energy_eV_per_atom": -2.151, "structure_is_from": "the Materials Project"}], "energy_above_that_mixture_meV_per_atom": -7}, "measured": ["Measured on Zn3V2TeO10 (monoclinic): band gap 2.96 eV.", "Measured on Zn3V2TeO10 (phase not stated): band gap 2.96 eV (monoclinic).", "Measured on Zn3V2TeO10 (phase not stated): density 4.447 g/cm³ (calculated from X-ray cell).", "Measured on Zn3V2TeO10 (monoclinic): density 4.447 g/cm³ (from X-ray cell)."], "structure": {"cell": {"a": 5.247, "b": 30.438, "c": 5.499, "beta": 98.67}, "sites": [["Zn", "4e", 0.0793, 0.2267, 0.2163], ["Zn", "4e", 0.1933, 0.0581, 0.3541], ["Zn", "4e", 0.2776, 0.6297, 0.2309], ["V", "4e", 0.2533, 0.5551, 0.7808], ["V", "4e", 0.4273, 0.7055, 0.7702], ["Te", "4e", 0.1724, 0.1311, 0.9272], ["O", "4e", 0.0146, 0.1641, 0.1588], ["O", "4e", 0.105, 0.5848, 0.5147], ["O", "4e", 0.1162, 0.5789, 0.0171], ["O", "4e", 0.1848, 0.5018, 0.7608], ["O", "4e", 0.1851, 0.7397, 0.6426], ["O", "4e", 0.3023, 0.2309, 0.5665], ["O", "4e", 0.3154, 0.6683, 0.9473], ["O", "4e", 0.3858, 0.0996, 0.1724], ["O", "4e", 0.4283, 0.0646, 0.6703], ["O", "4e", 0.4695, 0.1761, 0.9772]], "relaxed_in": "r²SCAN", "before_relaxation": {"source": "a calculated one from the Materials Project", "space_group": "P2_1/c", "cell": {"a": 5.341, "b": 30.856, "c": 5.64, "beta": 98.55}, "sites": [["Zn", "4e", 0.0789, 0.2268, 0.2205], ["Zn", "4e", 0.1944, 0.0579, 0.3572], ["Zn", "4e", 0.2798, 0.6297, 0.2319], ["V", "4e", 0.2524, 0.5555, 0.7819], ["V", "4e", 0.4295, 0.7053, 0.7724], ["Te", "4e", 0.1703, 0.1309, 0.9313], ["O", "4e", 0.0131, 0.1642, 0.1589], ["O", "4e", 0.1082, 0.5851, 0.5156], ["O", "4e", 0.1138, 0.5795, 0.0169], ["O", "4e", 0.1828, 0.5019, 0.7624], ["O", "4e", 0.1877, 0.7396, 0.645], ["O", "4e", 0.2987, 0.231, 0.5678], ["O", "4e", 0.3173, 0.6682, 0.9511], ["O", "4e", 0.383, 0.0995, 0.1731], ["O", "4e", 0.4287, 0.0649, 0.668], ["O", "4e", 0.4675, 0.1752, 0.9724]]}}, "notes_on_the_results": {"notes": ["Through its 5 O, Zn1 shares edges with 2 Zn, and corners with 1 Zn (Zn–O–Zn 125°), 4 V and 1 Te. Through its 5 O, Zn2 shares edges with 1 Zn and 1 Te, and corners with 1 Zn (Zn–O–Zn 131°) and 4 V. Through its 6 O, Zn3 shares edges with 1 Zn and 2 Te, and corners with 2 Zn (Zn–O–Zn 125 to 131°) and 4 V. Through its 4 O, each V shares corners with 6 Zn and 1 Te. Through its 4 O, Te shares edges with 3 Zn, and corners with 1 Zn and 2 V.", "The relaxed crystal is itself among the listed phases, one from the Materials Project, and the Materials Project or the COD lists a sample in its space group.", "No moments survive from a start with parallel spins.", "The band gap is direct, at Γ."]}, "run_times": {"relaxation_and_ground_state": ["The learned potential PET-OMat, first guess at the structure, which DFT may not use (64 atoms): 13 s on 4 vCPUs (AMD EPYC).", "r²SCAN single point, 3 runs (64 atoms): from 29 s (15 k-points) to 12 min (16 k-points, spin-polarised) on 4 vCPUs, summing to 14 min.", "r²SCAN relaxation (64 atoms, 16 k-points, 11 steps): 7 s on one H100 GPU.", "r²SCAN single point with band energies, 2 runs (64 atoms, 20 k-points): 3 s (bands at 11 k-points) and 4 s (bands at 61 k-points) on one H100 GPU.", "r²SCAN+SOC single point with band energies (64 atoms, 15 k-points, bands at 13 k-points): 5 s on one H100 GPU.", "Together these used 59 vCPU-minutes and 19 s of an H100."]}}